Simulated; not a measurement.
{"formula": "Ca3Y9Al18CrSiO48", "space_group": "P1", "property": "relaxed structure and formation energy", "method": {"name": "r²SCAN+U (U = 1 eV on Cr)", "program": "dft", "known_error": "On oxides and halides with a U in our tests, it missed measured formation enthalpies by 0.03 eV per atom and volumes by 1% on average. Its competing phases and elements may have used any of our builds. Put on one zero, their energies agreed within 0.13 meV per atom in nine of ten, but about one magnetic run in fifty ended in another state."}, "notes": ["A learned potential took the relaxation's first steps, and DFT finished it. No distortion of lower symmetry was looked for, except any that an order of spins or orbitals brings, so the crystal may be unstable against one.", "The hull is built from a list of measured and predicted phases of these elements, in the same method. Most of those were relaxed by a learned potential and then loosely by DFT, which in a few left the potential's cell as it was.", "The energies of the metals with a U, and of O₂, F₂ and Cl₂, each have a shift that is fitted to measured formation enthalpies.", "A label such as Ca1 counts that element's sites, in the structure's order.", "Our list of phases has no other structure of this formula, so none was compared.", "The relaxed crystal is itself among the listed phases, one from the Materials Project.", "r²SCAN+U can choose the wrong magnetic order, or give one to a crystal that really has none."], "caution": "Some of these results are doubtful; see the notes after them.", "structure": {"cell": {"a": 10.389, "b": 10.393, "c": 10.396, "alpha": 109.34, "beta": 109.31, "gamma": 109.54}, "sites": [["Ca", "1a", -0.0001, 0, 0.0001], ["Ca", "1a", 0.1276, 0.7471, 0.1309], ["Ca", "1a", 0.5097, 0.3811, 0.6355], ["Y", "1a", 0.0086, 0.3777, 0.1295], ["Y", "1a", 0.1356, 0.2565, 0.6346], ["Y", "1a", 0.2506, 0.8727, 0.8775], ["Y", "1a", 0.256, 0.7535, 0.5049], ["Y", "1a", 0.5066, 0.5015, 0.0057], ["Y", "1a", 0.6301, 0.0046, 0.8789], ["Y", "1a", 0.6364, 0.5094, 0.3852], ["Y", "1a", 0.7571, 0.8831, 0.3868], ["Y", "1a", 0.7628, 0.2593, 0.5153], ["Al", "1a", 0.0057, 0.8775, 0.6312], ["Al", "1a", 0.0076, 0.5038, 0.5074], ["Al", "1a", 0.131, 0.0011, 0.3877], ["Al", "1a", 0.1334, 0.5067, 0.8849], ["Al", "1a", 0.2533, 0.3784, 0.3856], ["Al", "1a", 0.2556, 0.2567, 0.0093], ["Al", "1a", 0.3813, 0.6286, 0.2566], ["Al", "1a", 0.3813, 0.6307, 0.7568], ["Al", "1a", 0.3824, 0.131, 0.7584], ["Al", "1a", 0.5082, 0.0004, 0.5074], ["Al", "1a", 0.5112, 0.8803, 0.132], ["Al", "1a", 0.6317, 0.7542, 0.6323], ["Al", "1a", 0.6322, 0.2546, 0.1301], ["Al", "1a", 0.7552, 0.3794, 0.8817], ["Al", "1a", 0.8791, 0.6268, 0.7559], ["Al", "1a", 0.8832, 0.1298, 0.2605], ["Al", "1a", 0.8839, 0.1299, 0.7604], ["Al", "1a", 0.8861, 0.6273, 0.2563], ["Cr", "1a", 0.3763, 0.127, 0.2573], ["Si", "1a", 0.7569, 0.7555, 0.0076], ["O", "1a", 0.0012, 0.5465, 0.356], ["O", "1a", 0.0597, 0.2274, 0.242], ["O", "1a", 0.0621, 0.2118, 0.9578], ["O", "1a", 0.0808, 0.6496, 0.8737], ["O", "1a", 0.0813, 0.8078, 0.341], ["O", "1a", 0.185, 0.5438, 0.0777], ["O", "1a", 0.1938, 0.0202, 0.2487], ["O", "1a", 0.2018, 0.6489, 0.6585], ["O", "1a", 0.2022, 0.9289, 0.6774], ["O", "1a", 0.2652, 0.529, 0.3395], ["O", "1a", 0.2698, 0.1117, 0.0627], ["O", "1a", 0.2809, 0.1448, 0.5793], ["O", "1a", 0.2868, 0.5131, 0.8405], ["O", "1a", 0.2998, 0.2479, 0.8579], ["O", "1a", 0.3026, 0.4325, 0.5813], ["O", "1a", 0.367, 0.8078, 0.3586], ["O", "1a", 0.3697, 0.9396, 0.1423], ["O", "1a", 0.395, 0.321, 0.3662], ["O", "1a", 0.4051, 0.4495, 0.1611], ["O", "1a", 0.4603, 0.8293, 0.9362], ["O", "1a", 0.464, 0.0124, 0.6592], ["O", "1a", 0.479, 0.1102, 0.9376], ["O", "1a", 0.4797, 0.7477, 0.6764], ["O", "1a", 0.4971, 0.1412, 0.4471], ["O", "1a", 0.503, 0.7288, 0.176], ["O", "1a", 0.5617, 0.3312, 0.844], ["O", "1a", 0.5732, 0.6268, 0.8693], ["O", "1a", 0.5787, 0.2475, 0.2763], ["O", "1a", 0.5825, 0.7111, 0.4368], ["O", "1a", 0.6845, 0.4516, 0.1784], ["O", "1a", 0.6835, 0.6104, 0.6365], ["O", "1a", 0.7031, 0.0332, 0.2797], ["O", "1a", 0.7043, 0.0506, 0.559], ["O", "1a", 0.7671, 0.4271, 0.7365], ["O", "1a", 0.7678, 0.7137, 0.15], ["O", "1a", 0.7783, 0.95, 0.7739], ["O", "1a", 0.7806, 0.205, 0.1376], ["O", "1a", 0.7928, 0.9365, 0.0596], ["O", "1a", 0.7997, 0.2271, 0.8748], ["O", "1a", 0.8606, 0.5099, 0.5543], ["O", "1a", 0.8614, 0.7289, 0.4328], ["O", "1a", 0.884, 0.7396, 0.9539], ["O", "1a", 0.8981, 0.5247, 0.078], ["O", "1a", 0.9629, 0.0301, 0.6398], ["O", "1a", 0.9634, 0.3089, 0.4592], ["O", "1a", 0.9802, 0.0468, 0.3764], ["O", "1a", 0.9834, 0.3099, 0.739], ["O", "1a", 0.9976, 0.8237, 0.7733]], "relaxed_in": "r²SCAN+U (U = 1 eV on Cr)", "before_relaxation": {"source": "a calculated one from the Materials Project", "space_group": "P1", "cell": {"a": 10.499, "b": 10.502, "c": 10.504, "alpha": 109.33, "beta": 109.31, "gamma": 109.56}, "sites": [["Ca", "1a", 0, 0, 0], ["Ca", "1a", 0.1271, 0.7468, 0.1308], ["Ca", "1a", 0.5099, 0.3815, 0.6357], ["Y", "1a", 0.0087, 0.3778, 0.1293], ["Y", "1a", 0.1356, 0.2564, 0.6343], ["Y", "1a", 0.2506, 0.872, 0.877], ["Y", "1a", 0.2558, 0.7536, 0.5049], ["Y", "1a", 0.5068, 0.5014, 0.0057], ["Y", "1a", 0.6301, 0.0045, 0.8788], ["Y", "1a", 0.6366, 0.5098, 0.3856], ["Y", "1a", 0.757, 0.8832, 0.387], ["Y", "1a", 0.7635, 0.2596, 0.5163], ["Al", "1a", 0.0058, 0.8776, 0.6313], ["Al", "1a", 0.0075, 0.5039, 0.5075], ["Al", "1a", 0.131, 0.0012, 0.3876], ["Al", "1a", 0.1333, 0.5066, 0.8848], ["Al", "1a", 0.2532, 0.3788, 0.3857], ["Al", "1a", 0.2555, 0.2571, 0.0088], ["Al", "1a", 0.381, 0.6286, 0.2565], ["Al", "1a", 0.3813, 0.6305, 0.7567], ["Al", "1a", 0.3824, 0.1309, 0.7582], ["Al", "1a", 0.5082, 0.0001, 0.5075], ["Al", "1a", 0.5115, 0.8799, 0.1318], ["Al", "1a", 0.632, 0.7544, 0.6324], ["Al", "1a", 0.6325, 0.2548, 0.1297], ["Al", "1a", 0.7552, 0.3793, 0.8819], ["Al", "1a", 0.8794, 0.6269, 0.7559], ["Al", "1a", 0.8833, 0.1301, 0.2605], ["Al", "1a", 0.8839, 0.1298, 0.7603], ["Al", "1a", 0.8862, 0.6274, 0.2567], ["Cr", "1a", 0.3777, 0.1277, 0.2569], ["Si", "1a", 0.7569, 0.7556, 0.0076], ["O", "1a", 0.0013, 0.5473, 0.3566], ["O", "1a", 0.0593, 0.2284, 0.2422], ["O", "1a", 0.062, 0.2116, 0.9575], ["O", "1a", 0.0808, 0.6494, 0.8738], ["O", "1a", 0.081, 0.8078, 0.3408], ["O", "1a", 0.1846, 0.5441, 0.0775], ["O", "1a", 0.1929, 0.0193, 0.2482], ["O", "1a", 0.202, 0.6487, 0.6581], ["O", "1a", 0.2023, 0.929, 0.678], ["O", "1a", 0.2646, 0.5289, 0.3391], ["O", "1a", 0.2694, 0.1119, 0.0615], ["O", "1a", 0.2803, 0.1444, 0.5795], ["O", "1a", 0.2864, 0.5126, 0.8399], ["O", "1a", 0.3003, 0.2482, 0.8579], ["O", "1a", 0.3028, 0.4324, 0.5813], ["O", "1a", 0.3669, 0.8075, 0.3591], ["O", "1a", 0.3696, 0.9386, 0.1411], ["O", "1a", 0.3959, 0.3229, 0.3673], ["O", "1a", 0.4047, 0.4499, 0.1605], ["O", "1a", 0.4598, 0.8285, 0.9359], ["O", "1a", 0.4636, 0.012, 0.6589], ["O", "1a", 0.4795, 0.1102, 0.9373], ["O", "1a", 0.4803, 0.7477, 0.6771], ["O", "1a", 0.4985, 0.1417, 0.4482], ["O", "1a", 0.503, 0.729, 0.1767], ["O", "1a", 0.5616, 0.3308, 0.8436], ["O", "1a", 0.5731, 0.6265, 0.8697], ["O", "1a", 0.5797, 0.2482, 0.2763], ["O", "1a", 0.5821, 0.7104, 0.4367], ["O", "1a", 0.6845, 0.4518, 0.1789], ["O", "1a", 0.6847, 0.6113, 0.6367], ["O", "1a", 0.7034, 0.0326, 0.2793], ["O", "1a", 0.7043, 0.0506, 0.559], ["O", "1a", 0.7673, 0.4276, 0.7371], ["O", "1a", 0.7675, 0.7136, 0.1499], ["O", "1a", 0.778, 0.9503, 0.7736], ["O", "1a", 0.7803, 0.2045, 0.137], ["O", "1a", 0.7931, 0.9366, 0.0593], ["O", "1a", 0.8002, 0.2275, 0.8749], ["O", "1a", 0.8607, 0.5097, 0.5547], ["O", "1a", 0.8612, 0.7293, 0.4329], ["O", "1a", 0.8841, 0.74, 0.954], ["O", "1a", 0.8976, 0.5241, 0.0784], ["O", "1a", 0.9624, 0.0297, 0.6396], ["O", "1a", 0.9627, 0.3089, 0.4589], ["O", "1a", 0.9806, 0.0477, 0.3766], ["O", "1a", 0.9836, 0.3096, 0.7387], ["O", "1a", 0.9982, 0.8235, 0.7734]]}}, "values": {"formation_energy_eV_per_atom": -3.523, "energy_above_hull_meV_per_atom": 21, "band_gap_eV": 0.83, "gap_is_direct": true, "least_direct_gap_eV": 0.83, "density_g_per_cm3": 4.32, "volume_Å3_per_atom": 10.83, "magnetic_order": "ferromagnetic", "kind_of_order_is_decided_in_this_method": false, "net_moment_μB_per_formula_unit": 1.0, "dimensions_of_bonding": 3, "is_polar": true, "nearest_neighbours_Å": {"Si–O": 1.63, "Al–O": 1.74, "Cr–O": 1.8, "Y–O": 2.27, "Ca–O": 2.31}, "neighbours": {"Ca1, Ca2 and Ca3": "8 O at 2.31 to 2.59 Å", "Y1, Y2, Y3, Y4, Y5, Y6, Y7, Y8 and Y9": "8 O at 2.27 to 2.57 Å", "Al1, Al2, Al3, Al4, Al5, Al6, Al10, Al11, Al12, Al13 and Al14": "4 O at 1.74 to 1.81 Å [AlO₄ tetrahedron, angles 98 to 118°]", "Al7, Al8, Al9, Al15, Al16, Al17 and Al18": "6 O at 1.88 to 2.01 Å [AlO₆ octahedron, angles 85 to 95°]", "Cr": "6 O at 1.80 to 1.96 Å [CrO₆ octahedron, angles 85 to 93°]", "Si": "4 O (1 at 1.63, 2 at 1.64 and 1 at 1.66 Å) [SiO₄ tetrahedron, angles 102 to 113°]", "O1, O8, O9, O10, O13, O14, O19, O20, O21, O22, O23, O25, O29, O30, O32, O33, O37, O39, O40, O41, O44, O45, O46 and O47": "2 Al at 1.76 to 1.95 Å (128 to 134° apart) and 2 Y at 2.29 to 2.49 Å", "O2, O3, O4, O5, O6, O12, O15, O16, O26, O31, O34, O36, O43 and O48": "2 Al at 1.74 to 1.93 Å (130 to 133° apart), 1 Y at 2.27 to 2.42 Å and 1 Ca at 2.31 to 2.52 Å", "O7": "1 Cr at 1.80 Å, 1 Al at 1.81 Å (Cr–O–Al 137°) and 2 Ca at 2.42 and 2.59 Å", "O11, O17, O18 and O24": "1 Al at 1.79 to 1.81 Å, 1 Cr at 1.86 to 1.88 Å (Al–O–Cr 132 to 136°), 1 Ca at 2.40 to 2.57 Å and 1 Y at 2.34 to 2.51 Å", "O27 and O38": "1 Si at 1.64 Å, 1 Al at 1.97 to 1.99 Å (Si–O–Al 136 to 137°), 1 Y at 2.34 to 2.54 Å and 1 Ca at 2.38 to 2.56 Å", "O28": "1 Al at 1.80 Å, 1 Cr at 1.96 Å (Al–O–Cr 131°) and 2 Y at 2.34 and 2.52 Å", "O35": "1 Si at 1.66 Å, 1 Al at 2.01 Å (Si–O–Al 135°) and 2 Y at 2.36 and 2.57 Å", "O42": "1 Si at 1.63 Å, 1 Al at 1.98 Å (Si–O–Al 137°) and 2 Ca at 2.36 and 2.55 Å"}, "shortest_distances_of_other_pairs_Å": {"Ca–Al": 2.96, "Ca–Si": 2.97, "Y–Al": 2.98, "Y–Si": 3.01, "Al–Al": 3.31, "Al–Si": 3.36, "Al–Cr": 3.36, "Ca–Cr": 3.38, "Y–Cr": 3.41, "Ca–Y": 3.61, "Y–Y": 3.65, "Ca–Ca": 3.75}, "lowest_mixture_of_other_formulas": [{"formula": "Y3Al5O12", "space_group": "Ia-3d", "share_of_atoms": 0.75, "formation_energy_eV_per_atom": -3.666, "structure_is_from": "the Materials Project"}, {"formula": "Ca2Al2SiO7", "space_group": "P2_1", "share_of_atoms": 0.15, "formation_energy_eV_per_atom": -3.408, "structure_is_from": "the Materials Project"}, {"formula": "CaCrO4", "space_group": "I4_1/amd", "share_of_atoms": 0.05, "formation_energy_eV_per_atom": -2.456, "structure_is_from": "the Materials Project"}, {"formula": "Al2O3", "space_group": "R-3c", "share_of_atoms": 0.021, "formation_energy_eV_per_atom": -3.397, "structure_is_from": "the Materials Project"}, {"formula": "CaAl2O4", "space_group": "P2_1/m", "share_of_atoms": 0.015, "formation_energy_eV_per_atom": -3.411, "structure_is_from": "the Materials Project"}, {"formula": "CaCr2O4", "space_group": "Pnma", "share_of_atoms": 0.015, "formation_energy_eV_per_atom": -2.708, "structure_is_from": "the Materials Project"}], "energy_above_that_mixture_meV_per_atom": 21}, "notes_on_the_results": {"notes": ["Through its 8 O, Ca1 shares edges with 1 Ca, 3 Y, 4 Al, 1 Cr and 1 Si, and corners with 4 Al. Through its 8 O, Ca2 shares edges with 1 Ca, 3 Y, 5 Al and 1 Cr, and corners with 3 Al and 1 Si. Through its 8 O, Ca3 shares edges with 4 Y, 5 Al and 1 Cr, and corners with 3 Al and 1 Si. Through its 8 O, each Y shares edges with 0 to 2 Ca, 2 to 4 Y, 5 to 6 Al, 0 to 1 Cr and 0 to 1 Si, and corners with 3 to 4 Al and 0 to 1 Si. Through its 4 to 6 O, each Al shares edges with 0 to 3 Ca and 1 to 5 Y, and corners with 0 to 2 Ca, 0 to 4 Y, 3 to 6 Al (Al–O–Al 128 to 134°), 0 to 1 Cr and 0 to 1 Si. Through its 6 O, Cr shares edges with 3 Ca and 3 Y, and corners with 6 Al. Through its 4 O, Si shares edges with 1 Ca and 1 Y, and corners with 2 Ca, 2 Y and 4 Al.", "The formation energy is relative to fcc Ca, hcp Y (ferromagnetic in r²SCAN, unlike the real metal; the moments lower that metal by about 40 meV per Y atom), fcc Al, Cr's fitted energy, diamond Si and O₂'s fitted energy.", "The magnetic order is undecided, since the lowest states are too close to rank with confidence. The spins lie 10.4 Å or more apart and hardly couple, so they would be paramagnetic at all but the lowest temperatures.", "Occupations of the d shells' natural orbitals, out of 1 for each spin, with U = 1 eV on Cr: Cr, majority 0.98, 0.48, 0.47, 0.39, 0.38 and minority 0.39 × 2, 0.26 × 2, 0.18.", "The electrons with a U may settle in several states, and this is the lowest that a search found in this cell.", "The band gap is direct, at Γ. Both edges of the gap belong to the majority spin. The conduction bands are as low at the zone-boundary point k = (0, 0.5, 0), to within 0.01 eV. Here k is in the reciprocal axes of the conventional cell.", "In our tests on oxides of tetravalent or pentavalent Cr, so narrow a gap in r²SCAN with a U was typically a quarter of HSE06's. So it may be several times too narrow, though the only one that we could set against measurement was too wide."]}, "run_times": {"relaxation_and_ground_state": ["The learned potential PET-OMat, first guess at the structure, which DFT may not use (80 atoms): 24 s on 4 vCPUs (Intel Xeon).", "r²SCAN+U single point, 8 runs (80 atoms, spin-polarised): from 55 s (8 k-points, light settings) to 7.0 min (18 k-points, light settings) on 4 vCPUs, summing to 30 min.", "r²SCAN+U single point, 2 runs (spin-polarised): 5 s (80 atoms, 18 k-points) and 7 s (160 atoms, 9 k-points, light settings) on one H100 GPU.", "r²SCAN+U single point, 16 runs: from 32 s (80 atoms, 18 k-points, light settings) to 7.5 min (160 atoms, 24 k-points, spin-polarised) on 16 vCPUs (AMD EPYC), summing to 37 min.", "r²SCAN+U search for the lowest filling of the orbitals (80 atoms, 8 k-points, spin-polarised, light settings): 5.3 min on 16 vCPUs (AMD EPYC).", "r²SCAN+U search for the lowest filling of the orbitals (80 atoms, 8 k-points, spin-polarised, light settings): 2.8 min on 4 vCPUs (AMD EPYC 9R45).", "r²SCAN+U relaxation, 2 runs (80 atoms, 3×3×3 k-mesh, spin-polarised, 7 steps): 4.0 to 5.1 min each on 16 vCPUs.", "r²SCAN+U single point with band energies, 2 runs (80 atoms, 48 k-points, spin-polarised): 4.1 min (bands at 43 k-points) and 20 min (bands at 125 k-points) on 16 vCPUs.", "Together these used 22 vCPU-hours and 12 s of an H100."]}}